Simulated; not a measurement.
{"formula": "Ti2WZn", "space_group": "P4/mmm", "property": "relaxed structure and formation energy", "method": {"name": "r²SCAN", "program": "dft", "known_error": "On alloys and other crystals with few anions or none in our tests, it missed measured formation enthalpies by 0.05 eV per atom and volumes by 1.5% on average. Its competing phases and elements may have used any of our builds. Put on one zero, their energies agreed within 0.13 meV per atom in nine of ten, but about one magnetic run in fifty ended in another state."}, "notes": ["A learned potential took the relaxation's first steps, and DFT finished it. No distortion of lower symmetry was looked for, except any that an order of spins or orbitals brings, so the crystal may be unstable against one.", "The values with spin–orbit coupling rest on a further run, with no atom moved. All the others leave it out.", "The hull is built from a list of measured and predicted phases of these elements, in the same method. Most of those were relaxed by a learned potential and then loosely by DFT, which in a few left the potential's cell as it was.", "In our tests the cohesive energies of 22 transition metals missed by 0.4 eV per atom on average, and a compound carries its elements' errors in proportion.", "The states at the Fermi level are averaged over about 0.1 eV.", "The formation energy is relative to ω-Ti (lower in r²SCAN than its usual form), bcc W and hcp Zn.", "Our list of phases has no other structure of this formula, so none was compared."], "values": {"formation_energy_eV_per_atom": -0.083, "energy_above_hull_meV_per_atom": 78, "cohesive_energy_eV_per_atom": 4.78, "band_gap_eV": 0.0, "states_at_fermi_level_per_eV_per_atom": 0.97, "unenhanced_sommerfeld_coefficient_mJ_per_K2_per_mol_of_atoms": 2.29, "density_g_per_cm3": 9.25, "volume_Å3_per_atom": 15.48, "magnetic_order": "none", "formation_energy_with_spin_orbit_eV_per_atom": -0.074, "band_gap_with_spin_orbit_eV": 0.0, "states_at_fermi_level_with_spin_orbit_per_eV_per_atom": 0.99, "dimensions_of_bonding": 3, "is_polar": false, "nearest_neighbours_Å": {"Ti–W": 2.72, "Ti–Zn": 2.72}, "neighbours": {"Ti": "4 W at 2.72 Å, 4 Zn at 2.72 Å and 6 Ti (4 at 3.06 and 2 at 3.30 Å)", "W": "8 Ti at 2.72 Å, 4 Zn at 3.06 Å and 2 W at 3.30 Å", "Zn": "8 Ti at 2.72 Å and 4 W at 3.06 Å"}, "shortest_distances_of_other_pairs_Å": {"Zn–Zn": 3.3}, "lowest_mixture_of_other_formulas": [{"formula": "Ti2Zn", "space_group": "I4/mmm", "share_of_atoms": 0.562, "formation_energy_eV_per_atom": -0.18, "structure_is_from": "the Materials Project"}, {"formula": "TiW4", "space_group": "R-3m", "share_of_atoms": 0.312, "formation_energy_eV_per_atom": -0.085, "structure_is_from": "our own calculations"}, {"formula": "TiZn", "space_group": "P4/mmm", "share_of_atoms": 0.125, "formation_energy_eV_per_atom": -0.263, "structure_is_by_analogy": true}], "energy_above_that_mixture_meV_per_atom": 78}, "structure": {"cell": {"a": 4.33, "c": 3.302}, "sites": [["Ti", "2e", 0, 0.5, 0.5], ["W", "1a", 0, 0, 0], ["Zn", "1c", 0.5, 0.5, 0]], "relaxed_in": "r²SCAN", "before_relaxation": {"source": "a calculated one from the Alexandria database", "space_group": "P4/mmm", "cell": {"a": 4.354, "c": 3.314}, "sites": [["Ti", "2e", 0, 0.5, 0.5], ["W", "1a", 0, 0, 0], ["Zn", "1c", 0.5, 0.5, 0]]}}, "notes_on_the_results": {"notes": ["No lower state came from starting with parallel or opposed spins."]}, "run_times": {"relaxation_and_ground_state": ["The learned potential PET-MAD, first guess at the structure, which DFT may not use (4 atoms): 10 s on 4 vCPUs (AMD EPYC).", "r²SCAN single point, 16 runs: from 4 s (4 atoms, 504 k-points, light settings) to 20 s (8 atoms, 252 k-points, spin-polarised, light settings) on 4 vCPUs (Intel Xeon), summing to 2.9 min.", "r²SCAN relaxation (4 atoms, 588 k-points, 5 steps): 9 s on 4 vCPUs (Intel Xeon).", "r²SCAN relaxation (4 atoms, 3,380 k-points, 5 steps): 6 s on 16 vCPUs (AMD EPYC).", "r²SCAN single point with band energies (4 atoms, 686 k-points, bands at 312 k-points): 12 s on 4 vCPUs (Intel Xeon).", "r²SCAN single point with density of states (4 atoms, 2,873 k-points): 14 s on 4 vCPUs (Intel Xeon).", "r²SCAN+SOC single point with density of states (4 atoms, 2,873 k-points): 14 s on 16 vCPUs (Intel Xeon).", "Together these used 20 vCPU-minutes."]}}